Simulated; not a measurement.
{"formula": "Cu2ZnSiTe3S", "space_group": "Cm", "property": "point defect", "of": {"defect": "N on S's site"}, "method": {"name": "DD-RSH-CAM supercell at one k-point, with the atoms held where r²SCAN left them after a search in PBEsol, and corrected for its size", "program": "VASP 6.6.1, with our DFT code for the band gap and the permittivities, and pydefect 0.10.1 for the correction", "known_error": "Four deep acceptors' levels were 0.4 to 1.2 eV deeper than measured."}, "notes": ["Charges from +1 to −1 were calculated, in a supercell of 48 atoms whose images lie 10.8 Å apart. There, at one mean-value k-point, away from Γ, VASP relaxed ten defect structures with PBEsol, and then, with r²SCAN, the best at each charge that the defect held. A relaxation stops, often at its first step in the second functional, once it is predicted to gain under 4 meV more in the first or 8 meV in the second, and that gain is counted. One that runs out of steps may have up to 50 meV left. The size correction (after Kumagai and Oba) uses a static permittivity of 11.8 to 12.3 by axis.", "Only the nearest neighbours are listed, so longer bonds may be left out.", "A shallow level's depth isn't the hybrid's own, since the model takes its mass and permittivity from the study in r²SCAN.", "The remaining notes are on the crystal's structure and ground state.", "r²SCAN puts Cu's and Ag's filled d levels too high, so such a compound's gap is typically 0.6 to 1.1 eV too narrow, and can close."], "caution": "Some of these results are doubtful; see the notes after them.", "values": {"host_band_gap_eV": 1.29, "stable_charges": [0, -1], "transition_levels": [{"charges": "0/-1", "above_valence_band_eV": 0.03, "below_conduction_band_eV": 1.26, "kind": "shallow acceptor"}]}, "structure": {"cell": {"a": 8.15, "b": 8.236, "c": 7.008, "beta": 124.71}, "sites": [["Cu", "4b", 0, 0.2234, 0], ["Zn", "2a", 0.4683, 0, 0.4627], ["Si", "2a", 0.0046, 0, 0.4626], ["Te", "2a", 0.6222, 0, 0.2084], ["Te", "4b", 0.12, 0.2422, 0.7334], ["S", "2a", 0.1074, 0, 0.2331]], "relaxed_in": "r²SCAN", "starting_structure": "a calculated one from the Open Quantum Materials Database"}, "ground_state": {"method": "r²SCAN", "program": "our DFT code", "energy_above_hull_meV_per_atom": 48, "magnetic_order": "none"}, "notes_on_the_results": {"notes": ["VASP then ran DD-RSH-CAM on two of the defect's structures and on the perfect cell, with the atoms held. Those are the states that were stable in r²SCAN or might become so, and the hybrid hasn't tested any other charge. The valence-band top is the perfect cell's highest level, moved by r²SCAN's step from its k-point to the true top, and the gap of 1.3 eV is DD-RSH-CAM's by our DFT code. These values leave out spin–orbit coupling, which narrows the ground state's gap by 0.06 eV. DD-RSH-CAM's share of exact exchange falls from 100% at short range to 10% at long range, which is the inverse of the crystal's electronic permittivity, and is half way between at 0.4 Å. In our tests DD-RSH-CAM gives Cu₂O its measured gap, but makes those of CuCl, CuBr and CuI 0.5 to 0.8 eV too wide.", "As the Fermi level rises through the gap, the defect's charge goes from 0 to −1. (0/−1) is shallow: no deeper state of its hole was found, and a hydrogen-like model with a calculated band mass of 0.35 free-electron masses binds it by roughly 0.033 eV. No positive state was found to be stable in the gap.", "Counting from the valence-band top, the study from r²SCAN's energies, in HSE06's gap of 1.1 eV, has (0/−1) shallow, about 0.033 eV from the valence-band top by a hydrogen-like model.", "At a charge of −1, it has 1 Si at 1.70 Å, 2 Cu at 1.99 Å and 1 Zn at 2.00 Å, where S had 1 Si at 2.20 Å, 2 Cu at 2.28 Å and 1 Zn at 2.42 Å.", "In DD-RSH-CAM some of the charge is in a band at a charge of 0, so that state is left out.", "At a charge of −1, DD-RSH-CAM leaves a force of 1.0 eV/Å, net of any in the perfect cell, on an atom, so that state might gain up to some tenths of an eV by relaxing.", "At a charge of −1 at least one starting structure didn't settle, or rearranged the whole cell, and is left out.", "These further numbers aren't settled. A state at a charge of 0 isn't counted, since some of the charge is in a band. If it is counted, then by DD-RSH-CAM's own states, at 0 and −1, (0/−1) lies 0.03 eV above the valence-band top. The energy of so spread a hole depends on the cell. At its one k-point, the perfect crystal's highest filled level lies 0.31 eV below the valence-band top, and the hole gains up to 0.18 eV by exchange with itself."]}, "run_times": {"this_property": ["Our DFT code, r²SCAN DFPT permittivity and Born charges with their ground state (8 atoms, 200 k-points, further k-points of its own for the field's response): 98 s on 16 vCPUs (AMD EPYC).", "Our DFT code, RPA@r²SCAN dielectric matrix at one q-point with its ground state (8 atoms, 4 k-points, 807 empty bands, 150 eV screening cutoff): 29 s on 16 vCPUs (AMD EPYC).", "Our DFT code, DD-RSH-CAM single point (8 atoms, 75 k-points): 1.7 min on 16 vCPUs (AMD EPYC).", "Our DFT code, DD-RSH-CAM's screened stand-in single point with band energies (8 atoms, 75 k-points, bands at 3 k-points): 2.2 min on 16 vCPUs (AMD EPYC).", "Our DFT code, r²SCAN single point (8 atoms, 60 k-points): 8 s on 4 vCPUs (Intel Xeon 6975P-C).", "Our DFT code, HSE06 single point with band energies (8 atoms, 75 k-points, bands at 3 k-points): 1.8 min on 16 vCPUs (AMD EPYC).", "Our DFT code, r²SCAN single point with band energies (8 atoms, 100 k-points, bands at 4 k-points): 17 s on 4 vCPUs (Intel Xeon Platinum 8488C).", "Our DFT code, r²SCAN DFPT Γ-point phonons, permittivity and Born charges with their ground state (8 atoms, 200 k-points, further k-points of its own for the field's response): 2.2 min on 16 vCPUs (AMD EPYC).", "pydefect, finite-size charge corrections, 10 runs: 2 s each on 4 vCPUs, summing to 20 s.", "Its runs, timed or not, include those on the perfect crystal, and the semilocal search for the defect's structures."]}}